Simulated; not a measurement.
{"series": "The residual resistivity of Cu (fcc) with H between the sites", "what_changes": "their number", "about": "These values are gathered from the members' own records, and the series may have further members that aren't given here. A pair of members is compared in the methods that have both. The methods disagree on it if two put it in opposite orders, each by more than any stated margin, and it's otherwise too close to tell if one is within that margin. Signs are counted likewise. A percentage is null where the mean size is within the margin. Agreement between methods doesn't show that they're right.", "quantities": [{"quantity": "the residual resistivity, in µΩ·cm", "methods_and_checks": ["The Kubo–Greenwood formula on plane-wave DFT in VASP, with our own extrapolation from an added scattering rate η to none, in three random supercells of about 200 sites, with their atoms at rest after relaxations by a learned potential and then PBEsol. That potential alone chose the place between the sites. The cells' scatter leaves a value unsure by several per cent or more, in all the methods alike, so close members' order is unsure. We didn't calculate whether a crystal would hold so much disorder. We compared about 680 of our results with about 3 defects for each 100 sites, in PBEsol, with the dilute limit by another method and program, which they needn't match exactly. In hosts with ample carriers, about 530 defects with no spin gave a median of 0.99 times that limit, with four fifths between 0.78 and 1.22 times, and all between 0.3 and 2.5. Another 70 weak scatterers, whose limit is under 5 µΩ·cm, gave 0.8 to 2.3 times, and 34 that were run with spin 0.2 to 1.9. In semimetals and other hosts with few carriers, 46 gave 0.1 to 3.3 times. That leaves out the cases that we call unresolved and ten whose guests lay in another place, and no larger amount was compared. The functionals share these errors, so their spread is no bound on them. This method narrowly passed its lab check on crystals. r²SCAN (or PBEsol, for three with moments) was off by a factor of 1.32 on average, where our limit for passing is 1.35, against the measured residual resistivities of 21 crystals with 2 to 26% of vacancies or solutes. It gave 0.6 to 1.3 times the measured value, but 3.5 times for one nitride whose perfect crystal is unstable. It put in the right order all ten pairs that differ only in amount, and whose measured values differ by over 20%. None had interstitials or exchanged atoms, and none was of NiAl, TiN, Ru, Mo, Rh or Ir."], "members": [{"member": "2.9 for each 100 of all its sites", "r²SCAN": 3.9, "PBEsol": 3.5, "LDA": 3.5}, {"member": "5.8 for each 100 of all its sites", "r²SCAN": 7.1, "PBEsol": 6.6, "LDA": 6.6}, {"member": "12.0 for each 100 of all its sites", "r²SCAN": 14.8, "PBEsol": 13.1, "LDA": 13.0}], "agreement": {"margin": 2.0, "all methods": {"on_each_member's_sign": {"agree": 3, "disagree": 0}, "on_each_pair's_order": {"agree": 3, "disagree": 0}}, "PBEsol against r²SCAN": {"on_each_member's_sign": {"agree": 3, "disagree": 0}, "on_each_pair's_order": {"agree": 3, "disagree": 0}, "mean_difference": -0.867, "mean_absolute_difference_as_percent_of_the_mean_size": 10.1, "mean_absolute_difference_in_changes_between_members_as_percent_of_their_mean_size": 11.9}, "LDA against r²SCAN": {"on_each_member's_sign": {"agree": 3, "disagree": 0}, "on_each_pair's_order": {"agree": 3, "disagree": 0}, "mean_difference": -0.9, "mean_absolute_difference_as_percent_of_the_mean_size": 10.5, "mean_absolute_difference_in_changes_between_members_as_percent_of_their_mean_size": 12.8}}}]}